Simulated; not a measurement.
{"conductor": "Ru2Al3 (Os2Al3 type)", "grain_boundary": "asymmetric 78° boundary (1 -2 11)/(6 1 -11)", "series": ["Asymmetric high-angle grain boundaries in Ru2Al3 (Os2Al3 type)"], "method_of_the_energies": "Plane-wave PAW DFT in our DFT code, at 0 K, without vibrations or spin–orbit coupling. The periodic cell has 335 atoms, and two boundaries about 16 Å apart, which an inversion makes alike. r²SCAN relaxed its atoms (to 0.015 eV/Å, on a coarser mesh, and without the program's test for saddles) and its third vector. The energies are single points on a mesh of 14 k-points in the whole zone, in a single layer along the normal, with a Gaussian smearing of 0.15 eV extrapolated to none, and with the search for lower electronic states on. Those in PBEsol and RPBE are on r²SCAN's structures, scaled evenly to each method's own bulk volume. The plane waves fade out smoothly around 450 eV in r²SCAN, 450 eV in PBEsol and 450 eV in RPBE. The boundary's energy is the excess over the perfect crystal, strained as each grain is, on the same k-points in the plane, so that much of their error cancels.", "method_of_the_resistance": "Landauer transmission at zero bias between two semi-infinite perfect crystals, from plane-wave PAW DFT in our DFT code, in r²SCAN, PBEsol and LAK (the meta-GGA of Lebeda, Aschebrock and Kümmel), all on one structure. The junction's potential comes from a slab of 486 atoms, with about 15 Å or more of each crystal, k-points that span 38 Å or more, a Gaussian smearing of 0.1 eV and no search for lower electronic states. Each crystal's potential comes from a bulk run of its own. The plane waves fade out smoothly around 450 eV in r²SCAN, 360 eV in PBEsol and 570 eV in LAK. The conductance per area, G, is averaged over the electrons' energies at 300 K, with the atoms at rest, and is summed over 42 inequivalent k-points in r²SCAN, on a fixed mesh of 10×8. With G₁ and G₂ the perfect crystals' ballistic conductances, the specific resistance is 1/G − (1/G₁ + 1/G₂)/2, a formula that takes the arriving electrons' directions to be randomised. 1 fΩ m² is 10⁻¹⁵ Ω m². The junction is one boundary of the periodic cell, cut midway to the next on each side, and not relaxed again. The program's second, refined self-consistent run was left out.", "structure_found_by": "Learned potentials only proposed the structures. 4 independent searches, and one more from their best, made 11,247 trials on the learned NEP89 and PET-MAD-XS, many with annealing, that varied the grains' slide and the boundary's number of atoms, and exchanged unlike atoms, at the crystal's own composition. The learned PET-MAD ranked the best, and another learned potential annealed the lowest again. r²SCAN relaxed 16 candidates, and this is the lowest that ended soundly, as the relaxation's mesh ranked them. No larger repeat was tried, and the search kept the boundary to a layer about 10 Å thick.", "tests": "These tests began from our usual meshes, which have a single layer of k-points along the normal. We tested one randomly drawn high-angle boundary in each of nine conductors, in r²SCAN. Grains about 1.7 times as thick changed the energy by at most 3%. Outside MoSi2, they changed the resistance by 4% in Cu and by under 2% in the rest. In six, 18 Å of each crystal in place of 11, and a finer sum over k-points, each changed the resistance by under 1%. MoSi2's changed by 7% with a longer slab and by 2% with a finer sum. Searches twice as long, from other seeds, changed the energy by at most 1.9% for eight boundaries in elemental metals and eight in compounds, but two of their resistances by 5 and 9%. For one boundary each in CoAl, RhAl, IrAl, NiSi and NiSi2, 22 Å of each crystal in place of 15 changed the resistance by at most 0.4%, though a crystal's potential had strayed by up to 0.5 eV. On 15 ordered grain boundaries in 11 conductors, 25 Å of each crystal in the slab changed the resistance by at most 0.5%. As a second code, SIESTA with TBtrans repeated 21 of our smaller general boundaries and faults in PBEsol, on the same structures and by the same formula. Of those, 9 had guests, and all were drawn at random. Our DFT code's whole resistance differed from SIESTA's by a median 0.9%, and by at most 19%.", "lab_check": "We found no usable measurement of the resistance of a boundary or fault in such a compound. On elemental metals' clean boundaries this method missed its lab check, as in earlier studies, since real polycrystals resisted up to several times as much. These energies haven't been compared with measurements.", "geometry": {"chosen": "At random, from the boundaries with unlike planes on the two sides that fit a small periodic cell, are turned by over 15° and lie over 10° from a symmetric one. It stands for a general boundary, but isn't a draw from a real film's.", "lower grain": {"plane": "(1 -2 11)", "along_x": "[1 -5 -1]"}, "upper grain": {"plane": "(6 1 -11)", "along_x": "[-1 -5 -1]"}, "disorientation_deg": 78, "that_smallest_equivalent_rotation's_axis_from_the_boundary's_normal_deg": 65, "largest_strain_of_either_grain_in_the_plane_percent": 0.69, "r²SCAN_lattice_constants_A": [3.077, 3.077, 14.286]}, "doubts": ["Some of these results are doubtful; see the notes after them."], "energy_J_m2": {"r²SCAN": 1.6, "PBEsol": 1.5, "RPBE": 1.35}, "resistance": {"r²SCAN": {"specific_resistance_fOhm_m2": 3.89, "conductance_per_fOhm_m2": 0.1619, "perfect_crystal's_ballistic_conductance_per_fOhm_m2": {"lower grain": 0.411, "upper grain": 0.469}, "percent_of_channels_reflected": {"lower grain": 60.6, "upper grain": 65.5}, "percent_that_must_reflect_for_want_of_a_channel_at_the_same_wavevector_of_this_cell": {"lower grain": 1.0, "upper grain": 13.0}, "change_in_the_resistance_on_every_other_k_point_percent": -0.4}, "PBEsol": {"specific_resistance_fOhm_m2": 3.66, "conductance_per_fOhm_m2": 0.1689, "perfect_crystal's_ballistic_conductance_per_fOhm_m2": {"lower grain": 0.417, "upper grain": 0.472}, "percent_of_channels_reflected": {"lower grain": 59.5, "upper grain": 64.2}, "percent_that_must_reflect_for_want_of_a_channel_at_the_same_wavevector_of_this_cell": {"lower grain": 1.0, "upper grain": 13.0}, "change_in_the_resistance_on_every_other_k_point_percent": -0.7}, "LAK": {"specific_resistance_fOhm_m2": 4.15, "conductance_per_fOhm_m2": 0.1549, "perfect_crystal's_ballistic_conductance_per_fOhm_m2": {"lower grain": 0.406, "upper grain": 0.466}, "percent_of_channels_reflected": {"lower grain": 61.8, "upper grain": 66.8}, "percent_that_must_reflect_for_want_of_a_channel_at_the_same_wavevector_of_this_cell": {"lower grain": 1.0, "upper grain": 14.0}, "change_in_the_resistance_on_every_other_k_point_percent": -0.3}}, "its_range_across_methods_as_percent_of_their_mean": 12.5, "resistivity_that_one_such_boundary_across_a_line_every_10_nm_would_add_uOhm_cm": {"r²SCAN": 38.9, "PBEsol": 36.6, "LAK": 41.5}, "resistance_over_that_of_a_wall_that_scatters_every_electron_at_random": {"r²SCAN": 1.7, "PBEsol": 1.6, "LAK": 1.8}, "copper_by_the_same_methods": {"of": "the mean of six asymmetric high-angle grain boundaries", "specific_resistance_fOhm_m2": {"r²SCAN": 0.185, "PBEsol": 0.184, "LAK": 0.19}, "this_one's_over_that": {"r²SCAN": 21, "PBEsol": 20, "LAK": 22}}, "another_form_of_this_boundary": {"about": "In r²SCAN, the highest form on which one of the searches ended, as the relaxation's mesh ranked them.", "energy_J_m2": 1.6, "specific_resistance_fOhm_m2": 3.58}, "the_boundary": {"about": "In r²SCAN, against the perfect crystal with as many atoms. An atom is disturbed if its dozen or so nearest neighbours lie, as a root mean square, over 0.25 Å from their places on either side, where one of the wrong element counts as missing.", "repeat's_area_A2": 143.3, "excess_volume_A3_per_A2": 0.32, "disturbed_atoms_per_nm2": 46.0, "thickness_of_their_layer_A": 8.2, "change_in_pairs_within_2.94_A_per_nm2": {"Al–Al": 7.0, "Al–Ru": -16.0, "Ru–Ru": 5.6}, "shortest_distances_A": {"Al–Al": {"here": 2.51, "in_the_bulk": 2.7}, "Al–Ru": {"here": 2.36, "in_the_bulk": 2.51}, "Ru–Ru": {"here": 2.56, "in_the_bulk": 3.02}}, "roomiest_hole's_distance_to_its_atoms_A": {"here": 2.11, "in_the_bulk": 1.73}}, "structure": {"repeat_in_the_plane_A": [[10.6098, 0.0, 0.0], [-2.5038, 13.5108, 0.0]], "lower_crystal": {"fills_the_heights_below_A": -0.062, "vectors_A": [[-1.2519, 6.7554, 0.0], [-10.6098, 0.0, 0.0], [0.4827, 2.8971, 0.9442]], "atoms_A": [["Al", 0.0, 0.0, 0.0], ["Al", -7.78, -1.538, 8.373], ["Al", -1.871, -0.371, 2.013], ["Ru", -5.847, -1.162, 6.29], ["Ru", -3.804, -0.747, 4.096]]}, "atoms_between_A": [["Al", 0.0, 0.0, 0.0], ["Al", -1.252, 6.755, 0.0], ["Al", 5.277, 7.356, 0.088], ["Al", 6.519, 0.599, 0.126], ["Ru", 2.357, 1.16, 0.329], ["Ru", 1.116, 7.929, 0.337], ["Ru", 7.473, 8.477, 0.59], ["Ru", 8.731, 1.722, 0.636], ["Al", 3.318, 9.07, 0.815], ["Al", 4.558, 2.312, 0.837], ["Al", -0.775, 9.654, 0.95], ["Al", 0.476, 2.867, 0.959], ["Al", 5.766, 10.25, 1.043], ["Al", 6.999, 3.49, 1.045], ["Ru", 1.596, 10.832, 1.26], ["Ru", 2.825, 4.059, 1.309], ["Ru", 9.206, 4.603, 1.568], ["Ru", 7.968, 11.404, 1.612], ["Al", 3.819, 11.962, 1.715], ["Al", 5.028, 5.202, 1.755], ["Al", -0.282, 12.579, 1.933], ["Al", 0.962, 5.781, 1.953], ["Al", 7.481, 6.375, 1.97], ["Al", 6.249, 13.165, 2.025], ["Ru", 4.611, 0.215, 2.19], ["Ru", 3.31, 6.971, 2.215], ["Ru", -0.937, 7.509, 2.531], ["Ru", 0.338, 0.768, 2.63], ["Al", 5.531, 8.092, 2.638], ["Al", 6.797, 1.369, 2.693], ["Al", 1.434, 8.683, 2.818], ["Al", 2.686, 1.896, 2.847], ["Al", 7.958, 9.284, 2.929], ["Al", 9.219, 2.532, 2.988], ["Ru", 3.854, 9.889, 3.094], ["Ru", 5.064, 3.111, 3.155], ["Ru", -0.425, 10.426, 3.45], ["Ru", 0.805, 3.599, 3.551], ["Al", 6.07, 11.033, 3.589], ["Al", 7.244, 4.22, 3.6], ["Al", 1.981, 11.632, 3.74], ["Al", 3.158, 4.879, 3.816], ["Al", -0.931, 5.363, 3.877], ["Ru", 4.31, 12.771, 4.053], ["Ru", 5.525, 5.999, 4.067], ["Al", -2.098, 12.266, 4.097], ["Ru", 0.158, 13.324, 4.441], ["Al", 7.744, 7.14, 4.482], ["Ru", 1.23, 6.587, 4.498], ["Al", 9.041, 0.453, 4.635], ["Al", 3.672, 7.67, 4.68], ["Al", 4.933, 0.958, 4.708], ["Al", -0.406, 8.408, 4.903], ["Ru", 6.044, 8.926, 4.916], ["Ru", 7.288, 2.148, 5.058], ["Al", 0.886, 1.412, 5.16], ["Ru", 1.963, 9.5, 5.232], ["Ru", 3.083, 2.688, 5.295], ["Al", 8.231, 10.108, 5.497], ["Al", 9.496, 3.218, 5.634], ["Al", 4.197, 10.734, 5.654], ["Al", 5.347, 3.933, 5.659], ["Al", 0.245, 11.113, 5.704], ["Al", 1.322, 4.392, 5.789], ["Ru", 7.701, 5.038, 5.899], ["Ru", 6.513, 11.854, 5.925], ["Al", -0.696, 6.179, 6.326], ["Ru", 3.402, 5.679, 6.396], ["Al", 4.558, 13.429, 6.442], ["Ru", 2.229, 12.407, 6.519], ["Al", 5.794, 6.757, 6.536], ["Ru", 8.093, 7.951, 6.809], ["Al", 1.629, 7.663, 6.871], ["Ru", -1.348, 12.365, 6.922], ["Al", 2.963, 0.713, 6.964], ["Ru", 4.059, 8.532, 7.093], ["Ru", 5.29, 1.686, 7.172], ["Ru", 9.534, 1.128, 7.215], ["Al", 6.235, 9.69, 7.266], ["Al", 7.47, 3.026, 7.483], ["Al", 3.51, 3.399, 7.557], ["Al", 2.441, 10.189, 7.698], ["Al", -1.228, 9.85, 7.903], ["Ru", 9.771, 4.225, 7.976], ["Al", 1.0, 2.624, 8.073], ["Al", 1.303, 5.408, 8.18], ["Al", 7.882, 5.806, 8.213], ["Al", 7.175, 12.045, 8.285], ["Ru", 5.48, 4.817, 8.303], ["Ru", 4.649, 11.454, 8.444], ["Ru", -0.547, 7.293, 8.522], ["Al", 0.657, 11.842, 8.526], ["Al", 7.507, 0.526, 8.857], ["Ru", 3.153, 6.995, 8.962], ["Al", 1.036, 0.217, 9.0], ["Al", 7.392, 8.106, 9.148], ["Ru", 0.834, 9.269, 9.387], ["Al", 5.407, 2.49, 9.419], ["Ru", 2.652, 13.453, 9.435], ["Al", 9.375, 2.334, 9.565], ["Al", 4.859, 9.099, 9.614], ["Ru", 2.887, 2.052, 9.719], ["Al", 3.218, 4.613, 9.851], ["Ru", -1.404, 11.351, 9.875], ["Al", 7.293, 4.279, 10.116], ["Al", 2.76, 11.081, 10.235], ["Ru", 6.967, 13.407, 10.318], ["Al", 5.157, 6.447, 10.379], ["Al", 0.964, 6.651, 10.382], ["Ru", 0.759, 4.096, 10.47], ["Al", -1.322, 8.771, 10.717], ["Ru", 9.07, 6.1, 10.764], ["Al", 0.553, 13.22, 10.811], ["Ru", 7.291, 1.905, 10.919], ["Al", 6.914, 10.82, 10.979], ["Al", 2.722, 8.502, 10.996], ["Al", 0.839, 1.735, 11.264], ["Ru", 5.106, 4.023, 11.324], ["Al", 4.603, 12.867, 11.39], ["Ru", 6.821, 8.284, 11.453], ["Al", 0.461, 10.604, 11.487], ["Al", 9.225, 3.776, 11.819], ["Ru", 2.862, 6.082, 11.835], ["Ru", 4.558, 10.302, 11.864], ["Al", 4.922, 1.413, 11.897], ["Al", -1.84, 12.652, 11.976], ["Al", 6.961, 5.864, 12.264], ["Ru", 0.551, 8.164, 12.279], ["Al", 2.686, 3.505, 12.335], ["Ru", 2.311, 12.374, 12.417], ["Al", 9.07, 1.155, 12.482], ["Ru", -1.731, 10.234, 12.7], ["Al", 4.672, 7.878, 12.718], ["Al", 0.447, 5.552, 12.827], ["Ru", 2.578, 0.958, 12.914], ["Al", 6.824, 3.238, 12.984], ["Ru", 6.584, 12.256, 13.125], ["Al", 2.411, 9.98, 13.217], ["Al", 8.775, 7.636, 13.257], ["Ru", 0.363, 3.005, 13.42], ["Al", 4.585, 5.294, 13.441], ["Ru", 6.854, 0.8, 13.638], ["Al", 0.153, 12.064, 13.703], ["Al", 6.511, 9.705, 13.716], ["Ru", 8.709, 5.081, 13.892], ["Al", 2.31, 7.371, 13.902], ["Ru", 4.601, 2.876, 14.082], ["Al", 4.253, 11.768, 14.19], ["Al", 0.43, 0.62, 14.201], ["Al", 0.012, 9.457, 14.351], ["Ru", 6.449, 7.147, 14.373], ["Ru", 2.36, 4.95, 14.576], ["Al", 8.805, 2.677, 14.678], ["Al", 4.517, 0.327, 14.688], ["Al", 8.352, 11.511, 14.785], ["Ru", 4.179, 9.215, 14.823], ["Ru", 0.083, 7.027, 15.015], ["Al", 6.544, 4.754, 15.154], ["Al", 2.275, 2.404, 15.185], ["Al", 8.614, 0.04, 15.241], ["Ru", 1.926, 11.29, 15.316], ["Ru", 8.43, 9.095, 15.494], ["Al", 4.28, 6.813, 15.611], ["Al", 0.025, 4.469, 15.652], ["Al", 6.37, 2.108, 15.704], ["Ru", -0.317, 13.366, 15.792], ["Ru", 6.171, 11.154, 15.953], ["Al", 2.004, 8.899, 16.067], ["Al", 8.365, 6.537, 16.122]], "upper_crystal": {"fills_the_heights_above_A": 16.155, "vectors_A": [[-10.6098, 0.0, 0.0], [2.5038, -13.5108, 0.0], [-2.258, 2.064, 0.4714]], "atoms_A": [["Al", -2.245, 6.537, 16.122], ["Al", -9.896, -0.87, 11.945], ["Al", -4.089, 4.752, 15.115], ["Ru", -7.999, 0.967, 12.977], ["Ru", -5.986, 2.915, 14.082]]}}, "notes_on_the_results": {"doubts": ["In r²SCAN another form, within 0.01 J/m² of this one, resists 8% less."]}, "run_times": ["r²SCAN relaxation of the bulk, in our DFT code (5 atoms): 13 s on one H100.", "r²SCAN relaxation of the two strained crystals, in our DFT code (5 atoms): 72 s on one H100.", "search for the boundary's low forms, on the learned potentials NEP89, PET-MAD-XS and PET-MAD, 5 runs: 7,935 to 7,958 s each on 32 vCPUs (AMD EPYC, Intel Xeon).", "anneals by molecular dynamics, and relaxations with a learned potential, and not DFT, 3 runs (325 to 345 atoms): 353 to 673 s each on one shared H100.", "r²SCAN relaxation of a form of the boundary, in our DFT code, 16 runs (315 to 345 atoms): 13 to 26 s each on one H100.", "r²SCAN single points of the grains' perfect crystals, in our DFT code, 2 runs (5 atoms): 9 to 13 s each on one H100.", "r²SCAN single point of the bicrystal, in our DFT code, 2 runs (325 to 335 atoms): 107 to 114 s each on one H100.", "PBEsol relaxation of the bulk, in our DFT code (5 atoms): 146 s on 16 vCPUs (Intel Xeon).", "PBEsol single point of the bicrystal, in our DFT code (335 atoms): 62 s on one H100.", "PBEsol single points of the grains' perfect crystals, in our DFT code (5 atoms): 11 s on one H100.", "RPBE relaxation of the bulk, in our DFT code (5 atoms): 137 s on 16 vCPUs (Intel Xeon).", "RPBE single point of the bicrystal, in our DFT code (335 atoms): 62 s on one H100.", "RPBE single points of the grains' perfect crystals, in our DFT code (5 atoms): 11 s on one H100.", "r²SCAN transmission in our DFT code, 2 runs (481 to 486 atoms): 337 to 343 s each on one H100.", "PBEsol transmission in our DFT code (486 atoms): 245 s on one H100.", "LAK transmission in our DFT code (486 atoms): 915 s on one H100."]}